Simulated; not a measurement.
{"formula": "Ni2GaO4", "space_group": "Fd-3m", "property": "pair of antisites", "of": {"defect": "Ga and Ni on each other's sites", "charge": 0}, "method": {"name": "r²SCAN+U (U = 2.4 eV on Ni) supercell, relaxed in a fixed cell", "program": "dft", "known_error": "It wasn't checked against measurement; in our tests larger cells changed it by up to 0.52 eV, and may change it by more where the two atoms aren't neighbours or leave their sites."}, "notes": ["Two nearby atoms of unlike elements, from among Ga and Ni, were exchanged in a ferromagnetic supercell of 84 atoms that repeats every 10.1 Å, and all atoms were relaxed in the fixed cell.", "The remaining notes are on the crystal's structure and ground state.", "r²SCAN+U can choose the wrong magnetic order, or give one to a crystal that really has none."], "caution": "Some of these results are doubtful; see the notes after them.", "values": {"energy_to_exchange_two_nearby_atoms_eV": 0.26}, "structure": {"origin_choice": 2, "cell": {"a": 8.224}, "sites": [["Ni", "16c", 0, 0, 0], ["Ga", "8b", 0.375, 0.375, 0.375], ["O", "32e", 0.2439, 0.2439, 0.2439]], "relaxed_in": "r²SCAN+U (U = 2.4 eV on Ni)", "starting_structure": "a calculated one from the Open Quantum Materials Database"}, "ground_state": {"method": "r²SCAN+U", "program": "dft", "energy_above_hull_meV_per_atom": 14, "magnetic_order": "ferromagnetic"}, "notes_on_the_results": {"notes": ["The pair is Ga–Ni (3.41 Å), whose exchange takes 0.26 eV.", "The mean distance to the atoms that were nearest to each site goes from 1.87 to 1.88 Å with Ni on Ga's site (4 O) and from 2.01 to 1.98 Å with Ga on Ni's site (6 O).", "The exchanged atoms' moments: Ni −1.8 μB, against +1.5 on its own site. Each is counted in a sphere whose size follows the atom's shortest bond, so part of a change can come from that. It changes the crystal's net moment by −4.00 μB.", "With a U, electrons can settle in several states. Those beside the swap weren't fully searched, and no start moved an electron between atoms, so a lower state may have been missed.", "A learned potential (PET-OMat) gave DFT its first guess, and found no other low minimum by pushing the atoms around this pair, leaving aside any in which it goes back.", "The remaining notes are on the crystal's structure and ground state.", "Learned potentials relaxed some other structures of this formula and put them higher, and DFT didn't calculate them, so one may still be lower.", "The crystal comes out as a metal with its U, which suits insulators: a U favours moments, and an order of charges or orbitals that would open a gap can be missed."]}, "run_times": {"this_property": ["The learned potential PET-OMat, relaxations of a supercell with an antisite pair (84 atoms, 1 defect position): 31 s on 16 vCPUs (AMD EPYC).", "r²SCAN+U relaxation in a fixed cell, 3 runs (84 atoms, 3×3×3 k-mesh, spin-polarised): from 3.6 min (4 steps) to 4.7 min (5 steps) on 16 vCPUs (AMD EPYC), summing to 13 min.", "r²SCAN+U single point, 2 runs (spin-polarised): 46 s (14 atoms, 1,152 k-points) and 3.0 min (84 atoms, 3×3×3 k-mesh) on 16 vCPUs (AMD EPYC).", "r²SCAN+U single point (14 atoms, 162 k-points, spin-polarised): 27 s on 4 vCPUs (AMD EPYC).", "r²SCAN+U single point (84 atoms, 192 k-points, spin-polarised): 9.1 min on 32 vCPUs (AMD EPYC).", "Together these used 9.4 vCPU-hours.", "Its runs, timed or not, include those on the perfect crystal."]}}